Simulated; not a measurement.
{"formula": "CsCuF5", "space_group": "Immm", "property": "electric field gradients and quadrupole couplings", "method": {"name": "r²SCAN", "program": "dft", "known_error": "In our tests on 74 crystals, none a known magnet or with a U, 83 quadrupole couplings lay typically 10% from the measured ones, but small ones can be far off, and in four salts with nearly degenerate d orbitals Fe's Mössbauer splittings were mostly 1.6 to 3 times too large."}, "notes": ["The gradients are for atoms at rest. Vzz is the tensor's principal value of largest size. A coupling is the size of eQVzz/h, for the isotope's tabulated quadrupole moment Q (Stone, IAEA, INDC(NDS)-0833, 2021). A site's number counts its element's sites in the structure's order.", "The gradients are those of the magnetic state, whose order, uneven filling of the orbitals or slight distortion can give a site a gradient or an asymmetry that the structure's symmetry forbids. Where it makes a site's atoms differ, the largest is given. An NQR line leaves out the hyperfine field of that order, which would split it.", "The remaining notes are on the crystal's structure and ground state.", "r²SCAN can choose the wrong magnetic order, or give one to a crystal that really has none."], "caution": "The crystal's structure or ground state is in some doubt; see the notes after the results.", "values": {"sites": {"Cs": {"Vzz_1e21_V_per_m2": 8.88, "asymmetry": 0.19, "isotope": "133Cs", "quadrupole_coupling_size_MHz": 0.736, "highest_NQR_line_MHz": 0.157}, "Cu": {"Vzz_1e21_V_per_m2": -4.87, "asymmetry": 0.03, "Vzz_axis": "along a (towards a neighbouring F)", "isotope": "63Cu", "quadrupole_coupling_size_MHz": 25.9, "highest_NQR_line_MHz": 13.0}, "F1": {"Vzz_1e21_V_per_m2": 28.4, "asymmetry": 0.04}, "F2": {"Vzz_1e21_V_per_m2": 25.9, "asymmetry": 0.0}}}, "structure": {"cell": {"a": 3.919, "b": 6.86, "c": 8.436}, "sites": [["Cs", "2a", 0, 0, 0], ["Cu", "2c", 0.5, 0.5, 0], ["F", "2d", 0.5, 0, 0.5], ["F", "8l", 0, 0.1824, 0.3535]], "relaxed_in": "r²SCAN", "starting_structure": "a calculated one from the Alexandria database"}, "ground_state": {"method": "r²SCAN", "program": "dft", "energy_above_hull_meV_per_atom": 7, "magnetic_order": "antiferromagnetic"}, "notes_on_the_results": {"notes": ["By Löwdin's projections, Cu's d orbitals hold 8.73 electrons, and dxy + dx²−y² − (dxz + dyz)/2 − dz² is −0.29, with z along the axis of Vzz. These counts move charge from anions to cations, so they compare only between sites with like neighbours, and to about 0.03 electron. A positive imbalance makes Vzz more positive, but uneven p orbitals, which aren't counted, often outweigh it.", "The remaining notes are on the crystal's structure and ground state.", "The crystal lies 7 meV per atom above another structure of this formula, one from our own calculations in space group P-1.", "Without a U, the gap in r²SCAN of a compound with moments on an open d shell can be several times too narrow."]}, "run_times": {"this_property": ["r²SCAN single point with electric field gradients (14 atoms, 192 k-points, spin-polarised): 13 s on 16 vCPUs (Intel Xeon).", "r²SCAN single point (14 atoms, 192 k-points, spin-polarised): 24 s on 16 vCPUs (Intel Xeon).", "Together these used 9.9 vCPU-minutes."]}}